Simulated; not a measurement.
{"formula": "Ga7BN8", "space_group": "Cm", "property": "core-level binding energy in X-ray photoemission", "of": {"line": "Ga 2p3/2"}, "method": {"name": "HSE06 without the valence electrons' spin–orbit coupling, with a core electron taken out of one atom in a supercell of 64 atoms, and the valence electrons relaxed (ΔSCF)", "program": "dft", "known_error": "In our tests without moments, this calculation in HSE06 put 15 measured lines of elements past Ti too low by 0.4 to 2.8 eV, so only differences between one element's crystals should be set against measurements."}, "notes": ["The hole leaves the supercell charged. The DFT code adds 0.43 eV for its periodic images, with the electrons' permittivity of 5.4 to 5.5 that it gives in r²SCAN.", "Counted from the valence band's top, an energy tells as much of that top as of the atom's charge, and a spectrum that is counted from the Fermi level would lie higher.", "The sites of Ga are numbered as the structure lists them, and a value without a site is the mean over its atoms.", "The energies are the calculation's own, with no measured line to set their scale. In the supercell, the DFT code's search for a lower state of the electrons was off. Satellites, vibrations and surfaces are left out.", "The remaining notes are on the crystal's structure and ground state.", "The gap in r²SCAN is typically 20 to 30% too narrow, by our tests."], "values": {"binding_energy_from_the_valence_band_top_eV": 1112.43, "binding_energy_from_the_valence_band_top_by_site_eV": {"Ga1": 1112.36, "Ga2": 1112.41, "Ga3": 1112.32, "Ga4": 1112.43, "Ga5": 1112.55}, "counted_from": "the valence band's top"}, "structure": {"cell": {"a": 10.127, "b": 6.215, "c": 7.377, "beta": 133.1}, "sites": [["Ga", "2a", 0, 0, 0], ["Ga", "2a", 0.0972, 0, 0.6761], ["Ga", "2a", 0.5184, 0, 0.0025], ["Ga", "4b", 0.2661, 0.2506, 0.5136], ["Ga", "4b", 0.3446, 0.2446, 0.1737], ["B", "2a", 0.5934, 0, 0.6744], ["N", "2a", 0.3287, 0, 0.0038], ["N", "2a", 0.4301, 0, 0.6711], ["N", "2a", 0.792, 0, 0.9683], ["N", "2a", 0.9101, 0, 0.6752], ["N", "4b", 0.0777, 0.2775, 0.5267], ["N", "4b", 0.1548, 0.2452, 0.1754]], "relaxed_in": "r²SCAN", "starting_structure": "an ordered model of a disordered alloy, made by putting other elements into a structure from the Materials Project or the Crystallography Open Database and relaxing it with the learned potential PET-OMat"}, "ground_state": {"method": "r²SCAN", "program": "dft", "energy_above_hull_meV_per_atom": 136, "magnetic_order": "none"}, "notes_on_the_results": {"notes": ["The same calculation in plain r²SCAN gives a mean of 1118.42 eV. Part of that difference is the core's own, and alike in all of the element's crystals."]}, "run_times": {"this_property": ["HSE06 single point (16 atoms, 32 k-points): 24 s on 16 vCPUs (AMD EPYC).", "r²SCAN DFPT permittivity and Born charges with their ground state (16 atoms, 108 k-points, further k-points of its own for the field's response): 20 s on 16 vCPUs (AMD EPYC).", "pydefect, image-charge correction: 2 s on 4 vCPUs (AMD EPYC).", "HSE06 ΔSCF core-level binding energy from a ground state and a spin-polarised core-hole run, 5 runs (64 atoms, 8 k-points): 15 to 35 min each on 16 vCPUs (AMD EPYC), summing to 2.0 h.", "r²SCAN single point (16 atoms, 32 k-points): 6 s on 4 vCPUs (AMD EPYC).", "r²SCAN ΔSCF core-level binding energy from a ground state and a spin-polarised core-hole run, 5 runs (64 atoms, 8 k-points): 44 to 68 s each on 16 vCPUs (AMD EPYC), summing to 4.8 min.", "Together these used 33 vCPU-hours."]}}